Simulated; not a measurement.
{"formula": "C11H7N5", "space_group": "Cc", "property": "orbital make-up of the electronic states", "method": {"name": "r²SCAN+rVV10, with Löwdin's projections of the states", "program": "our DFT code", "known_error": "In our tests on 61 crystals, our DFT code and VASP agreed within 0.05 eV on a centre and 1 point on a share nine times in ten, but another choice of orbitals often changes a share by 10 to 60% of itself, and typically moves a centre by 0.1 eV, or by 0.3 for an early metal's d and 0.7 for a metal's p."}, "notes": ["Our DFT code projects the states on free atoms' orbitals, made orthogonal by Löwdin's method, and our own script averages over energy, so counts and shares are approximate.", "A shell's centre is the mean energy of the middle 80% of its filled states, over all its element's atoms, and its marks are the means around their 10% and 90% points. Its count includes its share of the bonds, so a formally empty shell has one too.", "What a shell has below the lowest energy that is counted, as in the 2s bands of N, O and F, is left out, so its count can be short.", "Energies are from the valence-band top, and states are counted down to −12 eV. A shell may have gaps between its marks, so its centre is a mean and needn't be a level. Weight in a distant band can pull a mark far out, and the centre too.", "The shares of the highest filled and the lowest empty state are means over any states that are degenerate with them. Those within 0.3 eV can differ, since a flatter band nearby can outweigh that state.", "The rest of the states lies in shells that aren't named, such as most elements' outer s, or in no orbital, as between the atoms.", "The remaining notes are on the crystal's structure and ground state.", "In a crystal of molecules, the gap in r²SCAN+rVV10 was typically 35 to 45% narrower than by G₀W₀ in our tests."], "structure": {"cell": {"a": 10.009, "b": 14.553, "c": 7.102, "beta": 117.43}, "sites": [["C", "4a", 0, 0.0064, 0], ["C", "4a", 0.0119, 0.1629, 0.495], ["C", "4a", 0.0575, 0.094, 0.0058], ["C", "4a", 0.058, 0.3596, 0.9678], ["C", "4a", 0.0805, 0.0742, 0.5074], ["C", "4a", 0.0944, 0.2483, 0.499], ["C", "4a", 0.165, 0.4235, 0.9749], ["C", "4a", 0.2002, 0.1016, 0.0224], ["C", "4a", 0.2259, 0.0635, 0.5269], ["C", "4a", 0.2848, 0.023, 0.0347], ["C", "4a", 0.3042, 0.4062, 0.9808], ["H", "4a", 0.0229, 0.3081, 0.4741], ["H", "4a", 0.1327, 0.2473, 0.3777], ["H", "4a", 0.1955, 0.2554, 0.6517], ["H", "4a", 0.2474, 0.1693, 0.0273], ["H", "4a", 0.2914, 0.1237, 0.5338], ["H", "4a", 0.3966, 0.03, 0.0475], ["H", "4a", 0.4909, 0.346, 0.4967], ["N", "4a", 0.1463, 0.484, 0.4797], ["N", "4a", 0.2632, 0.4417, 0.4876], ["N", "4a", 0.3598, 0.4924, 0.9878], ["N", "4a", 0.3769, 0.3285, 0.9818], ["N", "4a", 0.4692, 0.1932, 0.461]], "relaxed_in": "r²SCAN+rVV10", "starting_structure": "a measured one from the Crystallography Open Database"}, "values": {"filled_shells": {"C 2p": {"electrons_per_atom": 2.7, "centre_eV": -4.86, "lower_mark_eV": -9.9, "upper_mark_eV": -1.0}, "H 1s": {"electrons_per_atom": 0.7, "centre_eV": -5.11, "lower_mark_eV": -9.7, "upper_mark_eV": -2.9}, "N 2p": {"electrons_per_atom": 3.3, "centre_eV": -4.05, "lower_mark_eV": -9.7, "upper_mark_eV": -0.8}}, "shares_within_0.3_eV_of_the_valence_band_top_percent": {"C 2p": 58, "N 2p": 41, "H 1s": 1, "the rest": 1}, "shares_within_0.3_eV_of_the_conduction_band_bottom_percent": {"C 2p": 72, "N 2p": 23, "H 1s": 3, "the rest": 3}, "shares_of_the_highest_filled_state_percent": {"C 2p": 63, "N 2p": 36, "the rest": 1}, "shares_of_the_lowest_empty_state_percent": {"C 2p": 70, "N 2p": 24, "H 1s": 3, "the rest": 3}}, "ground_state": {"method": "r²SCAN+rVV10", "program": "our DFT code", "energy_above_hull_meV_per_atom": 277, "magnetic_order": "none"}, "notes_on_the_results": {"notes": ["The remaining notes are on the crystal's structure and ground state.", "Its volume ends 5% smaller than in the measured structure from which it began. The calculation leaves out thermal and zero-point expansion."]}, "run_times": {"this_property": ["Our DFT code, r²SCAN+rVV10 single point with density of states (46 atoms, 4×4×4 k-mesh, 576-point k-mesh for the density of states): 2.3 min on 16 vCPUs (AMD EPYC)."]}}